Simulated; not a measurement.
{"formula": "Sn3Se2I2", "space_group": "C2/m", "property": "refractive index and optical absorption", "method": {"name": "r²SCAN+rVV10 by independent particles, moved to HSE06's gap, without excitons, local fields, phonons or spin–orbit coupling", "program": "dft", "known_error": "In our tests on 54 crystals with direct gaps over 1.2 eV, it missed the refractive index measured below the gap by 3% on average, while Abbe numbers were about a quarter too high, and absorption near the edge was often only half the measured."}, "notes": ["If p, d or f levels of I form a band edge, spin–orbit coupling mixes them, which can brighten a weak or forbidden transition, though not one that parity forbids, and can shrink the spread between polarisations.", "Coordinates of k are in the reciprocal axes of the conventional cell."], "caution": "Some of these results are doubtful; see the notes after them.", "structure": {"cell": {"a": 14.021, "b": 4.296, "c": 8.034, "beta": 98.71}, "sites": [["Sn", "2a", 0, 0, 0], ["Sn", "4i", 0.2465, 0, 0.7815], ["Se", "4i", 0.3678, 0, 0.0893], ["I", "4i", 0.1127, 0, 0.3682]], "relaxed_in": "r²SCAN+rVV10", "starting_structure": "a calculated one from the Alexandria database"}, "values": {"refractive_index_at_long_wavelengths": 3.53, "electronic_permittivity": 12.5, "refractive_index_at_589_nm": 4.47, "refractive_index_at_589_nm_by_polarisation": {"nearly perpendicular to the ab plane": 3.83, "at 4° from a": 4.53, "along b": 5.02}, "birefringence_at_long_wavelengths": 0.545, "birefringence_at_589_nm": 1.193, "abbe_number": null, "onset_of_direct_absorption_at_1_per_μm_eV": 1.02, "onset_above_band_gap_eV": 0.14, "onset_of_direct_absorption_at_10_per_μm_eV": 1.73, "direct_absorption_at_589_nm_per_μm": 23, "efficiency_of_an_ideal_solar_cell_0.5_μm_thick_by_direct_absorption_percent": 25.8}, "ground_state": {"method": "r²SCAN+rVV10", "program": "dft", "energy_above_hull_meV_per_atom": 44, "magnetic_order": "none"}, "notes_on_the_results": {"notes": ["Every transition is moved up by 0.20 eV, which makes the least direct gap 0.88 eV, as in HSE06. That is also its band gap.", "The transition across r²SCAN+rVV10's least direct gap, at a point near k = (0.9, 0, 0.05), is weak: its Kane energy 2|p|²/m is 0.77 eV, as a mean over polarisations. The first transition at that point whose mean Kane energy is 1 eV or more lies 0.83 eV higher.", "Some polarisation reaches 1 per μm at 0.90 eV, and at 1.57 eV all of them do, a spread of 0.67 eV. The first polarisation lies at 36° from a and the last at 22° from c, 67° apart.", "Up to 8 eV, the mean ε₂, smoothed by 0.1 eV, has peaks of 19 at 2.7 eV and 16 at 3.8 eV.", "Light of 589 nm lies above the direct gap, so the index there is the real part of a complex one, which we haven't tested and which can change fast with the wavelength. The mean index rises by 0.1127 from 656 to 486 nm, for an Abbe number of 30.8, which doesn't count, since the crystal absorbs at or near those wavelengths.", "Sunlight (AM1.5G) offers 52.1 mA/cm² above the band gap of 0.88 eV, of which a film 500 nm thick on a mirror, with no reflection at its front, absorbs 47.3. With only the radiative loss of a perfect absorber with that gap, a film's efficiency would be 25.8%.", "Spin–orbit coupling, which is left out, narrows the least direct gap by 0.09 eV, and may move the onsets by as much.", "The onsets share the error of HSE06's gap. In our tests on 27 semiconductors to which it gave under 1 eV, HSE06 missed the measured gap by 0.2 eV on average.", "The remaining notes are on the crystal's structure and ground state.", "At its size, the gap in r²SCAN+rVV10 is typically 20 to 40% too narrow, by our tests, and can be under half the real one."]}, "run_times": {"this_property": ["HSE06 single point with band energies (7 atoms, 80 k-points, bands at 6 k-points): 40 s on 16 vCPUs (AMD EPYC).", "r²SCAN+rVV10 single point with independent-particle optics (7 atoms, 128 k-points, 96 bands, k·p interpolation between the k-points): 64 s on 4 vCPUs (Intel Xeon).", "r²SCAN+rVV10 single point with independent-particle optics (7 atoms, 128 k-points, 1 k-point for the optics, 13 empty bands): 28 s on 4 vCPUs (Intel Xeon).", "Together these used 17 vCPU-minutes."]}}